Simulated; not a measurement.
{"step": "Al(dmap)I* → AlI* + dmap*", "abbreviations": {"dmap": "1-dimethylamino-2-propoxide, C5H12NO"}, "face": "η₂-CuAl(001)", "about": "Part of a network of reactions for the thermal atomic layer deposition of CuAl on itself. The slab was cut from the crystal at rev-vdW-DF2's lattice (a = 12.064, b = 4.085, c = 6.914 Å), and is 11.3 Å thick, with its lowest 70% of atoms held and Al and Cu outermost. That cell is monoclinic, with β = 124.9°. In rev-vdW-DF2 it had the lowest surface energy of 43 endings of 6 low-index faces that aren't polar, each in its smallest cell, at chemical potentials midway between those of the film's equilibria with its two neighbouring solids. In rev-vdW-DF2's tests of this slab with Cl, CO and an adatom, a finer k-mesh than the energies' moved an energy of adsorption by up to 0.02 eV (1.6%), a wider cell (where the site was the same) by 0.01 eV (1.1%), and more held layers by 0.05 eV (3.6%), where the percentages are of those energies' mean size. The film is taken to be this form of the crystal, though it may grow in another, or be amorphous.", "method": "Plane-wave PAW DFT in our DFT code. rev-vdW-DF2 made the structures and vibrations, from starts that learned potentials proposed, and r²SCAN+rVV10, optB88-vdW and RPBE are single points on those structures. optB88-vdW is close kin to rev-vdW-DF2, so their agreement shows little, and RPBE has no dispersion, so it binds large fragments too weakly. A star marks what is adsorbed. Each fragment is alone in its cell on a clean face, where a film that grows is crowded and rough. Energies are electronic, with no zero-point energy unless they say so. The slab is Al60Cu55, with its lowest 80 atoms held, in a cell of 1.23 nm² by 30 Å, with a dipole correction. Its k-mesh is 2×2 shifted for structures and 3×3 shifted for energies, which are extrapolated from a Gaussian smearing of 0.2 eV. Each energy had a search for lower electronic states. rev-vdW-DF2's also tested for a magnet, and the other methods have spin only where it found one. Wavenumbers are with the slab held still, so by the reduced mass the stretch of a bond to one of its atoms is too low, by up to about half where that atom is much the lighter. Reactants and products are each at their lowest found, and apart, from runs that aren't among those timed here. Atoms count as bonded within 1.22 times the sum of their covalent radii plus 0.1 Å, and hollows of different stacking aren't told apart.", "search": "The learned potential PET-MAD began 32 scans, and refined the lowest. Another learned potential climbed from 32 copies of the lowest tops. DFT tried 3 of the lowest paths, and a lower one may exist. Moves between sites and conformers are taken to be faster than the step. One calculator jumped between all these structures, which is the likely cause of any warning on its trajectory's energy.", "known_errors": ["Against 15 barriers of small molecules on Ru, Rh, Ir and NiAl, derived from measurements (three are those of functionals that match molecular beams, one of them RPBE), the mean absolute error was 0.41 eV (46% of the mean size) in rev-vdW-DF2, 0.50 (55%) in r²SCAN+rVV10, 0.35 (39%) in optB88-vdW and 0.16 (18%) in RPBE. On average rev-vdW-DF2 put the 7 from the gas 0.56 eV (77%) too low, the 5 splittings on the surface 0.29 eV (31%) too low and the 3 recombinations 0.28 eV (22%) too high. In rev-vdW-DF2, 29 differences between them of over 0.2 eV (0.87 on average) were 58% off, and 86% had the right sign. So rev-vdW-DF2 missed our pass mark (0.2 eV and 25%, with differences under 50% off and 85% right in sign). RPBE met it. Trends between faces are barely tested. No measured case had a halogen, a precursor or a large ligand, or was on Mo or a silicide.", "In all 26 whole reactions that were checked against tabulated enthalpies (of metal halides, carbonyls and RuO₄), all four methods put the way from the gaseous precursor to the film too far uphill, by a mean 1.6 to 1.9 eV a molecule (47% to 57% of the mean size). Their spread doesn't show this error, and how it's shared among the steps is unknown.", "A random 162 steps were searched again on PET-MAD alone, about three times as hard and from another seed. In rev-vdW-DF2 its top was over 0.1 eV lower (about 14% of a typical barrier) in 24, and that much higher in 11. Only 10 of the lower ones were converged saddles that lead to the products, and those were at most 0.5 eV lower.", "As a test of the program alone, VASP made r²SCAN+rVV10 single points on the same structures for 1099 steps of smaller fragments without spin. Its barriers differed from our DFT code's by a mean 0.004 eV (0.6% of their mean size), and by at most 0.03."], "outcome": "The top is a saddle that was converged on DFT's forces, with a negative curvature along its mode. DFT relaxations from its two sides gave the structures before and after it. Those could stop at 0.05 eV/Å, so either may be a shelf and no true minimum. It's the highest point of a path of several stages, not all of which DFT followed.", "top_above_the_reactants_eV": {"rev-vdW-DF2": 1.1, "r²SCAN+rVV10": 1.34, "optB88-vdW": 1.03, "RPBE": 1.04, "range": "0.31 eV, 27% of their mean size (0.31 eV without RPBE)"}, "reaction_energy_eV": {"rev-vdW-DF2": 0.46, "r²SCAN+rVV10": 0.68, "optB88-vdW": 0.45, "RPBE": 0.54, "range": "0.23 eV, 43% of their mean size (0.23 eV without RPBE)", "signs": "agree"}, "rates": {"about": "By transition-state theory, at kT/h over the highest in free energy of the top and the two sides, with no tunnelling, diffusion or count of equivalent paths. Where two fragments meet, a constant is per site, and is to be multiplied by both coverages. The adsorbate's atoms vibrate harmonically on a rigid slab, with imaginary modes and those under 50 cm⁻¹ raised to that, which understates the entropy of what is loosely bound.", "°C": [200, 300, 400], "forward": {"rev-vdW-DF2_zero_point_change_to_the_top_eV": -0.03, "rev-vdW-DF2_prefactor_over_the_top_at_300_°C_per_s": "4.5e+12", "log10_rate_constant_per_s": {"rev-vdW-DF2": [1.3, 3.3, 4.7], "r²SCAN+rVV10": [-1.3, 1.1, 2.9], "optB88-vdW": [2.0, 3.9, 5.2], "RPBE": [1.9, 3.8, 5.2], "range": [3.3, 2.8, 2.3], "range_without_RPBE": [3.3, 2.8, 2.3]}}, "backward": {"rev-vdW-DF2_zero_point_change_to_the_top_eV": -0.01, "rev-vdW-DF2_prefactor_over_the_top_at_300_°C_per_s": "3.0e+12", "log10_rate_constant_per_s": {"rev-vdW-DF2": [5.7, 6.9, 7.7], "r²SCAN+rVV10": [5.5, 6.7, 7.6], "optB88-vdW": [6.4, 7.5, 8.2], "RPBE": [7.2, 8.1, 8.8], "range": [1.7, 1.4, 1.2], "range_without_RPBE": [0.9, 0.8, 0.6]}}}, "in_rev-vdW-DF2": {"apart": {"Al(dmap)I*": "Al to 2 Al; O to 1 Al; I to 1 Al", "AlI*": "Al to 3 Al and 2 Cu; I to 1 Al", "dmap*": "O to 2 Al; N to 1 Al"}, "along_the_path": {"before": {"eV_against_the_top_on_the_structures_mesh": -0.76, "parting_Al1–O8_Å": 1.89, "bonded": "Al to 3 Al and 1 Cu; O to 1 Al; N to 1 Al"}, "top": {"eV_against_the_top_on_the_structures_mesh": 0.0, "parting_Al1–O8_Å": 3.11, "bonded": "Al to 2 Al; O to 1 Al; N to 1 Al"}, "after": {"eV_against_the_top_on_the_structures_mesh": -0.32, "parting_Al1–O8_Å": 3.98, "bonded": "Al to 3 Al and 2 Cu; O to 1 Al; N to 1 Al; I to 1 Al"}}, "at_the_top": {"bonds_to_the_slab_Å": {"Al1–Al(s)": [2.54, 2.58], "O8–Al(s)": [1.77], "N12–Al(s)": [2.17]}, "own_bonds_Å": {"C2–C6": 1.53, "C6–O8": 1.41, "C6–C9": 1.54, "C9–N12": 1.51, "N12–C13": 1.48, "N12–C17": 1.49, "Al1–I21": 2.58}, "bader_charge_e": -1.27, "bader_charges_e": {"Al1": 0.4, "C2": 0.02, "C6": 0.57, "O8": -1.35, "C9": 0.25, "N12": -1.1, "C13": 0.28, "C17": 0.27, "I21": -0.75}, "work_function_eV": {"clean": 4.09, "with_it": 4.01}, "largest_move_of_a_slab_atom_Å": 0.35, "wavenumbers_cm-1": "37i 19 30 53 70 81 89 95 163 177 209 217 236 244 290 298 321 337 349 385 447 483 493 532 797 853 887 927 961 1001 1061 1070 1079 1124 1157 1165 1212 1276 1296 1343 1347 1360 1386 1398 1420 1427 1430 1433 1444 1445 1450 2867 2884 2916 2920 2930 2932 2995 2999 3003 3023 3025 3026", "structure_Å": "Al1 0.00 0.00 1.86; C2 3.04 -3.15 3.71; H3 3.85 -3.46 3.04; H4 3.17 -3.64 4.69; H5 3.11 -2.06 3.86; C6 1.68 -3.47 3.08; H7 0.89 -3.16 3.80; O8 1.50 -2.72 1.91; C9 1.59 -5.00 2.92; H10 2.45 -5.37 2.32; H11 1.69 -5.43 3.94; N12 0.35 -5.60 2.32; C13 -0.87 -4.94 2.85; H14 -0.87 -4.98 3.95; H15 -0.90 -3.90 2.52; H16 -1.76 -5.46 2.46; C17 0.33 -7.04 2.72; H18 0.28 -7.12 3.82; H19 1.24 -7.53 2.36; H20 -0.55 -7.53 2.28; I21 -0.66 1.01 4.14; Al(s) 1.74 0.62 0.12; Al(s) -1.68 -1.00 0.18; Al(s) 1.83 -3.05 0.20; Al(s) 0.40 -5.51 0.15"}}, "run_times": ["a search for a fragment's poses with the learned potential PET-MAD (136 atoms): 1,242 s on 16 vCPUs (AMD EPYC).", "a search for a step's saddles with the learned potential PET-MAD (136 atoms): 2,721 s on 16 vCPUs (Intel Xeon).", "rev-vdW-DF2 search for a saddle and its ends in our DFT code, with the learned potential PET-MAD choosing the steps (136 atoms): 1,912 s on 16 vCPUs (AMD EPYC).", "rev-vdW-DF2 relaxation of a slab in our DFT code (115 atoms): 109 s on 16 vCPUs (Intel Xeon).", "rev-vdW-DF2 single point on a slab in our DFT code, with a search for lower electronic states, 3 runs (115 to 136 atoms): 36 to 561 s each on 16 vCPUs (AMD EPYC).", "r²SCAN+rVV10 single point on a slab in our DFT code, with a search for lower electronic states, 2 runs (115 to 136 atoms): 228 to 310 s each on 16 vCPUs (AMD EPYC).", "optB88-vdW single point on a slab in our DFT code, with a search for lower electronic states, 2 runs (115 to 136 atoms): 78 to 135 s each on 16 vCPUs (AMD EPYC, Intel Xeon).", "RPBE single point on a slab in our DFT code, with a search for lower electronic states, 2 runs (115 to 136 atoms): 85 to 110 s each on 16 vCPUs (AMD EPYC, Intel Xeon).", "searches for saddles and their ends with a learned potential, and not DFT (136 atoms): 45 s on one shared H100.", "rev-vdW-DF2 force constants of an adsorbate by finite differences in our DFT code, 4 runs (136 atoms): 783 to 1,354 s each on 16 vCPUs (AMD EPYC, Intel Xeon)."]}